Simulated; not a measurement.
{"material": "amorphous Er₂Si₂O₇ on GaN", "family": "amorphous insulators on GaN and silicon carbide", "design": {"channel": "GaN", "host": "Er", "guest": "Si", "share": 0.5, "nitrogen": 0}, "what": "one cell of amorphous Er₂Si₂O₇", "formula": "Er20O70Si20", "method": "Quenched from the melt with the learned potential PET-MAD, which also gave the vibrations, and relaxed with its cell in r²SCAN (our DFT code). The gap with vibrations is from one snapshot, so its difference from the gap at rest is noisy. A gap is at Γ. It passes over one filled level for every 20 anions, and up to as many empty ones that are spread over fewer than ten atoms. The optical permittivity is from r²SCAN in VASP.", "check_against_measurements": {"summary": "Barriers for holes were compared with 18 photoemission values from three groups, mostly of simple oxides on GaN. A change of insulator within one group's values was 0.63 eV off, against 1.03 eV for predicting no change, but among the metal oxides alone it was hardly better than predicting no change. Barriers for electrons failed the same check (1.6 eV off, no better than no change), and oxynitrides, the interface's own dipole and the other properties are unchecked.", "properties": {"barrier for holes": {"bar": "missed, with an error in a change of 0.63 eV, where 0.5 was allowed and predicting no change gives 1.03", "least_change_taken_as_resolved": "0.65 eV"}}, "failed": {"barrier for electrons": "an error in a change of 1.63 eV, against a bar of 0.50 and 1.60 for predicting no change"}}, "known_limit": "Against 12 measured cases on GaN and SiC, ten of this method's conduction edges were within about 0.8 eV, as often high as low. MgO's was about 3 eV too low, and that of an oxide of Al and Ti 1.5 eV too high. So a change in the barrier for electrons between insulators was no better than predicting none. Where our DFT code holds a lanthanide's 4f shell in the core, it uses pslibrary's PAW files with an added f projector. That projector was set by agreement with VASP, so a repeat in VASP isn't wholly independent.", "caveats": ["The learned potential treated Er as Y. DFT has Er with its 4f shell in the core, so the edges leave out any 4f levels.", "By our own rule, a cell is partly crystallised if its cations' strongest Bragg peak is over half a perfect crystal's. Glassy ones have 0.15 to 0.4 of it, and some lie between.", "The hybrid's gaps of these glasses can miss those of real films by about 2 eV either way. Silica's is 9.9 eV against a measured 8.9 (Afanas'ev and Stesmans, 2000), and MgO's barriers on GaN are 2.3 eV for holes and 0.1 for electrons, against a measured 1.2 and 2.8 (Supardan and colleagues, 2019)."], "quench_ps": 14.1, "partly_crystallised": false, "density_g_cm3": 5.609, "optical_permittivity_zz": 2.954, "gap_ev": {"r2scan": 4.743, "hse06": 5.798, "dielectric_dependent_pbe0": 7.387, "dielectric_dependent_pbe0_with_vibrations": 7.154}, "cations": {"Er": {"anions_around": 6.6, "median_bond_angstrom": 2.27}, "Si": {"anions_around": 4.0, "median_bond_angstrom": 1.629}}, "largest_force_left_ev_angstrom": 0.046, "structure_from_learned_potential": {"lattice_angstrom": [[11.498, 0.0, 0.0], [0.0, 11.498, 0.0], [0.0, 0.0, 11.498]], "sites_fractional": [["Er", 0.6203, 0.8821, 0.3266], ["O", 0.4834, 0.9533, 0.4494], ["O", 0.659, 0.5546, 0.4922], ["Si", 0.9407, 0.2349, 0.5936], ["O", 0.1506, 0.3404, 0.1827], ["Si", 0.0505, 0.3807, 0.9377], ["O", 0.955, 0.0234, 0.9264], ["O", 0.0044, 0.8089, 0.2987], ["Si", 0.5522, 0.6398, 0.7502], ["O", 0.9986, 0.7123, 0.5461], ["O", 0.7694, 0.7575, 0.2542], ["O", 0.7474, 0.2308, 0.1333], ["O", 0.6368, 0.2917, 0.7069], ["Si", 0.3055, 0.3337, 0.6211], ["O", 0.2773, 0.2321, 0.7145], ["Er", 0.8628, 0.9911, 0.7619], ["O", 0.2291, 0.9953, 0.5403], ["Si", 0.6125, 0.1481, 0.6745], ["O", 0.9585, 0.2452, 0.2042], ["O", 0.6658, 0.5478, 0.2719], ["Si", 0.1761, 0.5129, 0.7567], ["O", 0.2359, 0.4545, 0.6431], ["O", 0.408, 0.6494, 0.1146], ["Si", 0.6361, 0.2874, 0.0704], ["O", 0.649, 0.6592, 0.0778], ["Er", 0.3585, 0.6338, 0.2968], ["O", 0.7484, 0.1206, 0.8962], ["Er", 0.4774, 0.3478, 0.3481], ["O", 0.8602, 0.5792, 0.1488], ["Si", 0.1292, 0.75, 0.249], ["O", 0.4418, 0.5227, 0.4345], ["O", 0.348, 0.0683, 0.9549], ["Si", 0.2849, 0.3723, 0.1453], ["Er", 0.5193, 0.797, 0.0207], ["Si", 0.72, 0.4787, 0.3859], ["O", 0.4477, 0.1576, 0.3338], ["Er", 0.9002, 0.1809, 0.0039], ["Er", 0.1426, 0.078, 0.679], ["O", 0.4905, 0.65, 0.8749], ["O", 0.4487, 0.3669, 0.8554], ["O", 0.6485, 0.0701, 0.3722], ["O", 0.5617, 0.1682, 0.0225], ["Er", 0.2928, 0.2591, 0.912], ["O", 0.2199, 0.7598, 0.357], ["O", 0.0184, 0.9314, 0.6556], ["Si", 0.0953, 0.2045, 0.2091], ["Er", 0.2422, 0.6645, 0.0025], ["O", 0.6631, 0.7268, 0.7483], ["O", 0.9203, 0.831, 0.0922], ["O", 0.2192, 0.7704, 0.6079], ["Er", 0.7861, 0.4165, 0.7826], ["Er", 0.5077, 0.501, 0.0099], ["O", 0.1245, 0.6128, 0.2142], ["Er", 0.0908, 0.9345, 0.0138], ["O", 0.8306, 0.9692, 0.2707], ["O", 0.0824, 0.4159, 0.4081], ["Er", 0.8001, 0.1701, 0.3173], ["O", 0.8926, 0.3613, 0.6303], ["O", 0.6711, 0.3467, 0.3801], ["O", 0.0493, 0.5618, 0.7254], ["O", 0.5157, 0.7254, 0.4016], ["Si", 0.7356, 0.6324, 0.1839], ["Si", 0.1442, 0.2947, 0.4418], ["O", 0.4431, 0.3679, 0.6241], ["O", 0.334, 0.2442, 0.114], ["O", 0.0976, 0.2552, 0.9822], ["O", 0.1862, 0.9668, 0.8396], ["O", 0.5919, 0.9527, 0.9489], ["Si", 0.7946, 0.6739, 0.7646], ["Er", 0.9995, 0.4655, 0.2315], ["O", 0.8811, 0.7799, 0.7958], ["O", 0.3395, 0.4415, 0.2538], ["O", 0.594, 0.501, 0.7438], ["O", 0.9549, 0.152, 0.7061], ["O", 0.3969, 0.9331, 0.7563], ["Si", 0.5217, 0.0868, 0.4331], ["O", 0.8593, 0.4896, 0.3816], ["Er", 0.0958, 0.858, 0.4884], ["Er", 0.9305, 0.6639, 0.9873], ["O", 0.0858, 0.7514, 0.9317], ["Er", 0.9651, 0.5348, 0.5483], ["O", 0.1165, 0.0854, 0.1415], ["Er", 0.0822, 0.7581, 0.7333], ["O", 0.0432, 0.496, 0.0194], ["O", 0.4901, 0.663, 0.6221], ["O", 0.1528, 0.399, 0.8395], ["O", 0.1387, 0.1928, 0.3443], ["Si", 0.3249, 0.9509, 0.873], ["O", 0.6627, 0.3776, 0.9653], ["O", 0.3377, 0.8401, 0.962], ["Si", 0.6141, 0.0841, 0.9123], ["O", 0.3048, 0.4465, 0.0269], ["O", 0.5414, 0.1194, 0.7944], ["O", 0.5108, 0.9109, 0.1825], ["O", 0.5284, 0.1545, 0.5579], ["Si", 0.8836, 0.8486, 0.2255], ["O", 0.1818, 0.8148, 0.1386], ["O", 0.0846, 0.2453, 0.5616], ["Er", 0.367, 0.8728, 0.5861], ["O", 0.7955, 0.5879, 0.8792], ["O", 0.5443, 0.357, 0.1535], ["Er", 0.4241, 0.0783, 0.1362], ["O", 0.2829, 0.305, 0.4825], ["O", 0.8182, 0.5787, 0.6655], ["O", 0.2478, 0.6119, 0.8205], ["Si", 0.5312, 0.6156, 0.4906], ["O", 0.8845, 0.1845, 0.4773], ["O", 0.7193, 0.0646, 0.6557], ["Si", 0.5237, 0.3763, 0.7382], ["O", 0.9182, 0.3482, 0.8993]]}, "structure_after_r2scan": {"lattice_angstrom": [[11.7, 0.119, 0.208], [0.119, 11.232, -0.123], [0.208, -0.123, 11.33]], "sites_fractional": [["Er", 0.5956, 0.8601, 0.3146], ["O", 0.4823, 0.9536, 0.4465], ["O", 0.6503, 0.5605, 0.5002], ["Si", 0.9396, 0.2337, 0.5916], ["O", 0.1441, 0.341, 0.1802], ["Si", 0.0412, 0.371, 0.9345], ["O", 0.964, 0.0198, 0.9164], ["O", 0.0147, 0.8285, 0.3014], ["Si", 0.5512, 0.6385, 0.7553], ["O", 0.0031, 0.7105, 0.5475], ["O", 0.7899, 0.7896, 0.2788], ["O", 0.7469, 0.239, 0.1306], ["O", 0.6419, 0.2847, 0.7074], ["Si", 0.31, 0.3233, 0.6164], ["O", 0.2791, 0.2225, 0.712], ["Er", 0.8682, 0.9863, 0.7613], ["O", 0.2261, 0.9943, 0.5416], ["Si", 0.6265, 0.1378, 0.6702], ["O", 0.9512, 0.2652, 0.212], ["O", 0.6763, 0.577, 0.2827], ["Si", 0.1756, 0.5068, 0.7556], ["O", 0.2417, 0.4485, 0.6402], ["O", 0.407, 0.6407, 0.115], ["Si", 0.6398, 0.2986, 0.0691], ["O", 0.66, 0.7248, 0.1163], ["Er", 0.3556, 0.629, 0.3001], ["O", 0.7518, 0.0966, 0.9062], ["Er", 0.4804, 0.3486, 0.3397], ["O", 0.8649, 0.5971, 0.155], ["Si", 0.1312, 0.756, 0.2437], ["O", 0.4392, 0.517, 0.4377], ["O", 0.3464, 0.0688, 0.9477], ["Si", 0.2783, 0.3665, 0.1487], ["Er", 0.5098, 0.7909, 0.0287], ["Si", 0.7195, 0.4893, 0.3887], ["O", 0.4698, 0.159, 0.3263], ["Er", 0.904, 0.1676, 0.0156], ["Er", 0.1363, 0.0785, 0.6834], ["O", 0.4909, 0.644, 0.8851], ["O", 0.4448, 0.357, 0.8506], ["O", 0.6584, 0.045, 0.3556], ["O", 0.5644, 0.1836, 0.018], ["Er", 0.2852, 0.254, 0.9098], ["O", 0.2202, 0.7573, 0.3508], ["O", 0.0244, 0.9272, 0.6583], ["Si", 0.0818, 0.208, 0.21], ["Er", 0.242, 0.6672, 0.0017], ["O", 0.6596, 0.7264, 0.7586], ["O", 0.9325, 0.832, 0.0929], ["O", 0.221, 0.7653, 0.6034], ["Er", 0.7827, 0.415, 0.7917], ["Er", 0.4839, 0.4854, 0.0012], ["O", 0.1193, 0.6172, 0.203], ["Er", 0.0935, 0.9335, 0.0064], ["O", 0.8688, 0.0114, 0.241], ["O", 0.083, 0.4192, 0.4106], ["Er", 0.7961, 0.1772, 0.3165], ["O", 0.8912, 0.3622, 0.6371], ["O", 0.669, 0.3568, 0.3715], ["O", 0.0524, 0.5606, 0.7242], ["O", 0.4941, 0.7245, 0.4105], ["Si", 0.7507, 0.6662, 0.2013], ["Si", 0.1448, 0.2938, 0.4414], ["O", 0.4466, 0.3543, 0.6185], ["O", 0.3325, 0.2367, 0.1151], ["O", 0.0949, 0.2458, 0.9773], ["O", 0.1924, 0.9648, 0.8331], ["O", 0.565, 0.9663, 0.9792], ["Si", 0.7915, 0.6754, 0.7731], ["Er", 0.9954, 0.4713, 0.2336], ["O", 0.8792, 0.7807, 0.7995], ["O", 0.3322, 0.4374, 0.2573], ["O", 0.5915, 0.496, 0.7411], ["O", 0.9525, 0.1471, 0.702], ["O", 0.4044, 0.9242, 0.7483], ["Si", 0.5367, 0.0813, 0.4238], ["O", 0.8572, 0.4941, 0.3882], ["Er", 0.1006, 0.8553, 0.4892], ["Er", 0.936, 0.664, 0.9869], ["O", 0.0893, 0.7479, 0.9276], ["Er", 0.9627, 0.5325, 0.5523], ["O", 0.086, 0.0871, 0.1343], ["Er", 0.0834, 0.7559, 0.7294], ["O", 0.0301, 0.4895, 0.0188], ["O", 0.4839, 0.6642, 0.6329], ["O", 0.1448, 0.3904, 0.8345], ["O", 0.1343, 0.1904, 0.3399], ["Si", 0.3277, 0.9465, 0.8656], ["O", 0.659, 0.3875, 0.9599], ["O", 0.3372, 0.8348, 0.9556], ["Si", 0.616, 0.0818, 0.9169], ["O", 0.2968, 0.4392, 0.0264], ["O", 0.5552, 0.1042, 0.7917], ["O", 0.4771, 0.9003, 0.1896], ["O", 0.5508, 0.1484, 0.5513], ["Si", 0.8994, 0.8736, 0.2266], ["O", 0.1852, 0.821, 0.1326], ["O", 0.0825, 0.2442, 0.5618], ["Er", 0.3627, 0.8728, 0.5778], ["O", 0.7949, 0.5907, 0.8895], ["O", 0.5444, 0.3716, 0.1537], ["Er", 0.4373, 0.0733, 0.119], ["O", 0.2822, 0.2942, 0.4773], ["O", 0.8165, 0.5773, 0.6707], ["O", 0.2499, 0.6005, 0.8234], ["Si", 0.5204, 0.6134, 0.4977], ["O", 0.8834, 0.1891, 0.4731], ["O", 0.7346, 0.0544, 0.6506], ["Si", 0.5249, 0.3682, 0.7325], ["O", 0.9116, 0.3341, 0.902]]}, "run_times": ["r²SCAN and HSE06 on the channel's crystal in our DFT code (4 atoms): 11 s on 16 vCPUs (Intel Xeon).", "melt, quench and vibrations of the glass with PET-MAD, 6 runs (110 atoms): 1,765 to 1,879 s each on 4 vCPUs (AMD EPYC).", "r²SCAN relaxation of the glass in our DFT code, 6 runs (110 atoms): 159 to 420 s each on 16 vCPUs (AMD EPYC, Intel Xeon).", "levels of the glass in our DFT code, once with HSE06 and twice with dielectric-dependent PBE0, 6 runs (110 atoms): 327 to 532 s each on 16 vCPUs (AMD EPYC, Intel Xeon).", "melt and quench of the insulator on the channel with PET-MAD, 10 runs (287 atoms): 1,208 to 2,146 s each on 16 vCPUs (AMD EPYC, Intel Xeon).", "r²SCAN relaxation of the stack in our DFT code, 10 runs (377 atoms): 475 to 1,125 s each on 16 vCPUs (AMD EPYC, Intel Xeon)."]}